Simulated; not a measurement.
{"formula": "NiOsF6", "space_group": "R-3", "property": "Mössbauer parameters", "of": {"nucleus": "189Os"}, "method": {"name": "r²SCAN", "program": "dft", "known_error": "These runs use the DFT code's usual PAW data, as the ground state did."}, "notes": ["The parameters are for atoms at rest. Velocities are for the γ ray of 36.2 keV. They are calculated without the U, on the structure and in the magnetic order that r²SCAN+U gave. The coupling is eQVzz, for the ground level's tabulated quadrupole moment Q of +860 mb (Stone, IAEA, INDC(NDS)-0833, 2021).", "The hyperfine field rests on the calculated magnetic order, leaves out its orbital and dipolar parts, which can be as large, and isn't given as a value. It has hardly been tested at this nucleus, and may be several times off.", "The isomer shift is against a source of ¹⁸⁹Ir, from the density at the nucleus by a straight line that is fitted to the measured shifts of 5 sites. So few sites, none of them in an alloy, make the known error itself unsure, and three of them are complex ions, which we calculated in salts of our own choice. We haven't compared this nucleus's calculated couplings with measured ones.", "Spin–orbit coupling is left out, which can move the gradients at and beside Os. In our tests it moved some heavy elements' by next to nothing, and Bi's in Bi₂Se₃ by over half.", "The gradients are those of the magnetic state, whose order, uneven filling of the orbitals or slight distortion can give a site a gradient or an asymmetry that the structure's symmetry forbids.", "The gradient at Os depends on how its open d shell is filled, which spin–orbit coupling, left out here, can change. In our tests on four salts of Fe with nearly degenerate d orbitals, the splittings were mostly 1.6 to 3 times too large.", "The line was fitted to shifts from −3.64 to +1.64 mm/s, so one outside that range may be further off.", "The remaining notes are on the crystal's structure and ground state.", "The magnetic orders were compared without spin–orbit coupling, which is strong on Os, and can change which is lowest.", "r²SCAN+U can choose the wrong magnetic order, or give one to a crystal that really has none."], "caution": "The crystal's structure or ground state is in some doubt; see the notes after the results.", "structure": {"cell": {"a": 4.963, "c": 13.821}, "sites": [["Ni", "3a", 0, 0, 0], ["Os", "3b", 0, 0, 0.5], ["F", "18f", 0.0073, 0.3584, 0.2496]], "relaxed_in": "r²SCAN+U (U = 2.4 eV on Ni)", "starting_structure": "a calculated one, made by putting other elements into a structure from the Materials Project or the Crystallography Open Database and relaxing it with the learned potential PET-OMat"}, "values": {"sites": {"Os": {"isomer_shift_mm_per_s": 1.68, "quadrupole_coupling_mm_per_s": 30.65, "Vzz_1e21_V_per_m2": 43.0, "asymmetry": 0.1, "Vzz_axis": "at 35° to its shortest bond (to F)", "contact_hyperfine_field_T": null}}}, "ground_state": {"method": "r²SCAN+U", "program": "dft", "energy_above_hull_meV_per_atom": 8, "magnetic_order": "antiferromagnetic"}, "notes_on_the_results": {"notes": ["At Os the calculation gives a contact hyperfine field of size 102.1 T.", "By Löwdin's projections in the DFT code, Os's d orbitals hold 5.67 electrons, and dxy + dx²−y² − (dxz + dyz)/2 − dz² is +0.71, with z along the axis of Vzz. These counts move charge from anions to cations, so they compare only between sites with like neighbours, and to about 0.03 electron. A positive imbalance makes Vzz more positive, but uneven p orbitals, which aren't counted, often outweigh it.", "The remaining notes are on the crystal's structure and ground state.", "In its magnetic order, a distortion strains the crystal by up to 0.9% and shifts atoms by up to 0.03 Å, which is averaged out in the structure that is given.", "The crystal has moments on Os, which has no U, and in our tests on such compounds the gap in r²SCAN+U was typically a third of HSE06's."]}, "run_times": {"this_property": ["r²SCAN single point with electric field gradients (16 atoms, 200 k-points, spin-polarised): 33 s on 16 vCPUs (Intel Xeon).", "r²SCAN single point, 2 runs (16 atoms, spin-polarised): 10 s (54 k-points) and 23 s (200 k-points) on 16 vCPUs (Intel Xeon).", "r²SCAN single point (16 atoms, 200 k-points, spin-polarised): 20 s on 16 vCPUs (AMD EPYC).", "Together these used 23 vCPU-minutes."]}}